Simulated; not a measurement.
{"series": "dissociative adsorption, as the face changes (reaction: Ga(CH₃)₃(g) → Ga(CH₃)₂* + CH₃*; crystal: InN; cover of the other sites: none)", "what_changes": "the face", "about": "These values are gathered from the members' own records, and the series may have further members that aren't given here. A pair of members is compared in the methods that have both. The methods disagree on it if two put it in opposite orders, each by more than any stated margin, and it's otherwise too close to tell if one is within that margin. Signs are counted likewise. A percentage is null where the mean size is within the margin. Agreement between methods doesn't show that they're right.", "quantities": [{"quantity": "the barrier from the lowest earlier minimum on the surface to the saddle, in eV", "methods_and_checks": ["Plane-wave PAW DFT on slabs in the DFT code, with no zero-point terms. A learned potential proposed the structures, r²SCAN+rVV10 converged them, and any other method is a single point on those. This sort of step missed our check against measurements. Against 3 measured activation energies of hydrides' and HCl's sticking on Si(001) and Ge(001), with zero-point terms added and the lowest of our mechanisms for each, r²SCAN+rVV10 was off by 0.33 eV on average (98% of their mean size), and too low in each. On the same structures the error was 0.26 eV (77%) in HSE06-D3(BJ), 0.21 eV (62%) in rev-vdW-DF2, 0.19 eV (57%) in RPBE. An apparent activation energy of sticking is only a rough measure of the saddle's energy from the gas. RPBE has no dispersion term, so can put a state that dispersion binds, as it does a large adsorbed molecule, far too high. The methods' agreement is therefore also counted without it."], "members": [{"member": "(000-1)-2×2 with metal adatoms, at an adatom and the nearest rest atom (bare In and bare N)", "r²SCAN+rVV10": 0.02, "HSE06-D3(BJ)": 0.01, "rev-vdW-DF2": 0.01, "RPBE": 0.02}, {"member": "(0001)-2×2 with metal adatoms, at an adatom and the nearest rest atom (bare In and bare In)", "note": "No path was found."}, {"member": "(10-10), at two bonded surface atoms (bare In and bare N)", "r²SCAN+rVV10": 0.07, "HSE06-D3(BJ)": 0.06, "rev-vdW-DF2": 0.07, "RPBE": 0.06}, {"member": "(11-20), at two bonded surface atoms (bare In and bare N)", "note": "Its own record lists a doubt. In its lowest product a fragment is also bonded to a further atom of the surface, and other members may have missed such a form. Its reaction energy is for the product in which Ga(CH₃)₂ goes to the In atom and CH₃ to the N atom, and its other values are for a path on which Ga(CH₃)₂ goes to the N atom and CH₃ to the In atom.", "r²SCAN+rVV10": 0.17, "HSE06-D3(BJ)": 0.14, "rev-vdW-DF2": 0.15, "RPBE": 0.07, "ωB97M-V": 0.14}], "agreement": {"margin": 0.03, "all methods but RPBE": {"on_each_member's_sign": {"agree": 2, "disagree": 0, "too_close_to_tell": 1}, "on_each_pair's_order": {"agree": 3, "disagree": 0}}, "all methods": {"on_each_member's_sign": {"agree": 2, "disagree": 0, "too_close_to_tell": 1}, "on_each_pair's_order": {"agree": 2, "disagree": 0, "too_close_to_tell": 1}}, "HSE06-D3(BJ) against r²SCAN+rVV10": {"on_each_member's_sign": {"agree": 2, "disagree": 0, "too_close_to_tell": 1}, "on_each_pair's_order": {"agree": 3, "disagree": 0}, "mean_difference": -0.0167, "mean_absolute_difference_as_percent_of_the_mean_size": 19.2, "mean_absolute_difference_in_changes_between_members_as_percent_of_their_mean_size": 13.3}, "rev-vdW-DF2 against r²SCAN+rVV10": {"on_each_member's_sign": {"agree": 2, "disagree": 0, "too_close_to_tell": 1}, "on_each_pair's_order": {"agree": 3, "disagree": 0}, "mean_difference": -0.01, "mean_absolute_difference_as_percent_of_the_mean_size": 11.5, "mean_absolute_difference_in_changes_between_members_as_percent_of_their_mean_size": 13.3}, "RPBE against r²SCAN+rVV10": {"on_each_member's_sign": {"agree": 2, "disagree": 0, "too_close_to_tell": 1}, "on_each_pair's_order": {"agree": 2, "disagree": 0, "too_close_to_tell": 1}, "mean_difference": -0.0367, "mean_absolute_difference_as_percent_of_the_mean_size": 42.3, "mean_absolute_difference_in_changes_between_members_as_percent_of_their_mean_size": 66.7}}}, {"quantity": "the largest rise on the whole way from the reactants to the products, any desorption included, in eV", "methods_and_checks": ["Plane-wave PAW DFT on slabs in the DFT code, with no zero-point terms. A learned potential proposed the structures, r²SCAN+rVV10 converged them, and any other method is a single point on those. This sort of step missed our check against measurements. Against 3 measured activation energies of hydrides' and HCl's sticking on Si(001) and Ge(001), with zero-point terms added and the lowest of our mechanisms for each, r²SCAN+rVV10 was off by 0.33 eV on average (98% of their mean size), and too low in each. On the same structures the error was 0.26 eV (77%) in HSE06-D3(BJ), 0.21 eV (62%) in rev-vdW-DF2, 0.19 eV (57%) in RPBE. An apparent activation energy of sticking is only a rough measure of the saddle's energy from the gas. RPBE has no dispersion term, so can put a state that dispersion binds, as it does a large adsorbed molecule, far too high. The methods' agreement is therefore also counted without it."], "members": [{"member": "(000-1)-2×2 with metal adatoms, at an adatom and the nearest rest atom (bare In and bare N)", "r²SCAN+rVV10": 0.02, "HSE06-D3(BJ)": 0.01, "rev-vdW-DF2": 0.01, "RPBE": 0.02}, {"member": "(0001)-2×2 with metal adatoms, at an adatom and the nearest rest atom (bare In and bare In)", "note": "No path was found."}, {"member": "(10-10), at two bonded surface atoms (bare In and bare N)", "r²SCAN+rVV10": 0.07, "HSE06-D3(BJ)": 0.06, "rev-vdW-DF2": 0.07, "RPBE": 0.06}, {"member": "(11-20), at two bonded surface atoms (bare In and bare N)", "note": "Its own record lists a doubt. In its lowest product a fragment is also bonded to a further atom of the surface, and other members may have missed such a form. Its reaction energy is for the product in which Ga(CH₃)₂ goes to the In atom and CH₃ to the N atom, and its other values are for a path on which Ga(CH₃)₂ goes to the N atom and CH₃ to the In atom.", "r²SCAN+rVV10": 0.17, "HSE06-D3(BJ)": 0.14, "rev-vdW-DF2": 0.15, "RPBE": 0.07, "ωB97M-V": 0.14}], "agreement": {"margin": 0.03, "all methods but RPBE": {"on_each_member's_sign": {"agree": 2, "disagree": 0, "too_close_to_tell": 1}, "on_each_pair's_order": {"agree": 3, "disagree": 0}}, "all methods": {"on_each_member's_sign": {"agree": 2, "disagree": 0, "too_close_to_tell": 1}, "on_each_pair's_order": {"agree": 2, "disagree": 0, "too_close_to_tell": 1}}, "HSE06-D3(BJ) against r²SCAN+rVV10": {"on_each_member's_sign": {"agree": 2, "disagree": 0, "too_close_to_tell": 1}, "on_each_pair's_order": {"agree": 3, "disagree": 0}, "mean_difference": -0.0167, "mean_absolute_difference_as_percent_of_the_mean_size": 19.2, "mean_absolute_difference_in_changes_between_members_as_percent_of_their_mean_size": 13.3}, "rev-vdW-DF2 against r²SCAN+rVV10": {"on_each_member's_sign": {"agree": 2, "disagree": 0, "too_close_to_tell": 1}, "on_each_pair's_order": {"agree": 3, "disagree": 0}, "mean_difference": -0.01, "mean_absolute_difference_as_percent_of_the_mean_size": 11.5, "mean_absolute_difference_in_changes_between_members_as_percent_of_their_mean_size": 13.3}, "RPBE against r²SCAN+rVV10": {"on_each_member's_sign": {"agree": 2, "disagree": 0, "too_close_to_tell": 1}, "on_each_pair's_order": {"agree": 2, "disagree": 0, "too_close_to_tell": 1}, "mean_difference": -0.0367, "mean_absolute_difference_as_percent_of_the_mean_size": 42.3, "mean_absolute_difference_in_changes_between_members_as_percent_of_their_mean_size": 66.7}}}, {"quantity": "the saddle's energy from the gas, in eV", "methods_and_checks": ["Plane-wave PAW DFT on slabs in the DFT code, with no zero-point terms. A learned potential proposed the structures, r²SCAN+rVV10 converged them, and any other method is a single point on those. This sort of step missed our check against measurements. Against 3 measured activation energies of hydrides' and HCl's sticking on Si(001) and Ge(001), with zero-point terms added and the lowest of our mechanisms for each, r²SCAN+rVV10 was off by 0.33 eV on average (98% of their mean size), and too low in each. On the same structures the error was 0.26 eV (77%) in HSE06-D3(BJ), 0.21 eV (62%) in rev-vdW-DF2, 0.19 eV (57%) in RPBE. An apparent activation energy of sticking is only a rough measure of the saddle's energy from the gas. RPBE has no dispersion term, so can put a state that dispersion binds, as it does a large adsorbed molecule, far too high. The methods' agreement is therefore also counted without it."], "members": [{"member": "(000-1)-2×2 with metal adatoms, at an adatom and the nearest rest atom (bare In and bare N)", "r²SCAN+rVV10": -2.37, "HSE06-D3(BJ)": -2.6, "rev-vdW-DF2": -1.8, "RPBE": -0.59}, {"member": "(0001)-2×2 with metal adatoms, at an adatom and the nearest rest atom (bare In and bare In)", "note": "No path was found."}, {"member": "(10-10), at two bonded surface atoms (bare In and bare N)", "r²SCAN+rVV10": -1.86, "HSE06-D3(BJ)": -1.97, "rev-vdW-DF2": -1.45, "RPBE": -0.37}, {"member": "(11-20), at two bonded surface atoms (bare In and bare N)", "note": "Its own record lists a doubt. In its lowest product a fragment is also bonded to a further atom of the surface, and other members may have missed such a form. Its reaction energy is for the product in which Ga(CH₃)₂ goes to the In atom and CH₃ to the N atom, and its other values are for a path on which Ga(CH₃)₂ goes to the N atom and CH₃ to the In atom.", "r²SCAN+rVV10": -1.82, "HSE06-D3(BJ)": -1.93, "rev-vdW-DF2": -1.36, "RPBE": -0.28, "ωB97M-V": -1.9}], "agreement": {"margin": 0.03, "all methods but RPBE": {"on_each_member's_sign": {"agree": 3, "disagree": 0}, "on_each_pair's_order": {"agree": 3, "disagree": 0}}, "all methods": {"on_each_member's_sign": {"agree": 3, "disagree": 0}, "on_each_pair's_order": {"agree": 3, "disagree": 0}}, "HSE06-D3(BJ) against r²SCAN+rVV10": {"on_each_member's_sign": {"agree": 3, "disagree": 0}, "on_each_pair's_order": {"agree": 3, "disagree": 0}, "mean_difference": -0.15, "mean_absolute_difference_as_percent_of_the_mean_size": 7.4, "mean_absolute_difference_in_changes_between_members_as_percent_of_their_mean_size": 21.8}, "rev-vdW-DF2 against r²SCAN+rVV10": {"on_each_member's_sign": {"agree": 3, "disagree": 0}, "on_each_pair's_order": {"agree": 3, "disagree": 0}, "mean_difference": 0.48, "mean_absolute_difference_as_percent_of_the_mean_size": 23.8, "mean_absolute_difference_in_changes_between_members_as_percent_of_their_mean_size": 29.1}, "RPBE against r²SCAN+rVV10": {"on_each_member's_sign": {"agree": 3, "disagree": 0}, "on_each_pair's_order": {"agree": 3, "disagree": 0}, "mean_difference": 1.6, "mean_absolute_difference_as_percent_of_the_mean_size": 79.5, "mean_absolute_difference_in_changes_between_members_as_percent_of_their_mean_size": 52.7}}}, {"quantity": "the adsorption energy, in eV", "methods_and_checks": ["Plane-wave PAW DFT on slabs in the DFT code, with no zero-point terms. A learned potential proposed the structures, r²SCAN+rVV10 converged them, and any other method is a single point on those. This sort of step missed our check against measurements. Against 3 measured activation energies of hydrides' and HCl's sticking on Si(001) and Ge(001), with zero-point terms added and the lowest of our mechanisms for each, r²SCAN+rVV10 was off by 0.33 eV on average (98% of their mean size), and too low in each. On the same structures the error was 0.26 eV (77%) in HSE06-D3(BJ), 0.21 eV (62%) in rev-vdW-DF2, 0.19 eV (57%) in RPBE. An apparent activation energy of sticking is only a rough measure of the saddle's energy from the gas. RPBE has no dispersion term, so can put a state that dispersion binds, as it does a large adsorbed molecule, far too high. The methods' agreement is therefore also counted without it."], "members": [{"member": "(000-1)-2×2 with metal adatoms, at an adatom and the nearest rest atom (bare In and bare N)", "r²SCAN+rVV10": -2.39, "HSE06-D3(BJ)": -2.62, "rev-vdW-DF2": -1.82, "RPBE": -0.61}, {"member": "(10-10), at two bonded surface atoms (bare In and bare N)", "r²SCAN+rVV10": -1.93, "HSE06-D3(BJ)": -2.03, "rev-vdW-DF2": -1.52, "RPBE": -0.43}, {"member": "(11-20), at two bonded surface atoms (bare In and bare N)", "note": "Its own record lists a doubt. In its lowest product a fragment is also bonded to a further atom of the surface, and other members may have missed such a form. Its reaction energy is for the product in which Ga(CH₃)₂ goes to the In atom and CH₃ to the N atom, and its other values are for a path on which Ga(CH₃)₂ goes to the N atom and CH₃ to the In atom.", "r²SCAN+rVV10": -1.99, "HSE06-D3(BJ)": -2.07, "rev-vdW-DF2": -1.51, "RPBE": -0.35, "ωB97M-V": -2.04}], "agreement": {"margin": 0.03, "all methods but RPBE": {"on_each_member's_sign": {"agree": 3, "disagree": 0}, "on_each_pair's_order": {"agree": 2, "disagree": 0, "too_close_to_tell": 1}}, "all methods": {"on_each_member's_sign": {"agree": 3, "disagree": 0}, "on_each_pair's_order": {"agree": 2, "disagree": 1}}, "HSE06-D3(BJ) against r²SCAN+rVV10": {"on_each_member's_sign": {"agree": 3, "disagree": 0}, "on_each_pair's_order": {"agree": 3, "disagree": 0}, "mean_difference": -0.137, "mean_absolute_difference_as_percent_of_the_mean_size": 6.5, "mean_absolute_difference_in_changes_between_members_as_percent_of_their_mean_size": 32.6}, "rev-vdW-DF2 against r²SCAN+rVV10": {"on_each_member's_sign": {"agree": 3, "disagree": 0}, "on_each_pair's_order": {"agree": 2, "disagree": 0, "too_close_to_tell": 1}, "mean_difference": 0.487, "mean_absolute_difference_as_percent_of_the_mean_size": 23.1, "mean_absolute_difference_in_changes_between_members_as_percent_of_their_mean_size": 34.8}, "RPBE against r²SCAN+rVV10": {"on_each_member's_sign": {"agree": 3, "disagree": 0}, "on_each_pair's_order": {"agree": 2, "disagree": 1}, "mean_difference": 1.64, "mean_absolute_difference_as_percent_of_the_mean_size": 78.0, "mean_absolute_difference_in_changes_between_members_as_percent_of_their_mean_size": 60.9}}}, {"quantity": "the reaction energy, in eV", "methods_and_checks": ["Plane-wave PAW DFT on slabs in the DFT code, with no zero-point terms. A learned potential proposed the structures, r²SCAN+rVV10 converged them, and any other method is a single point on those. This sort of step missed our check against measurements. Against 3 measured activation energies of hydrides' and HCl's sticking on Si(001) and Ge(001), with zero-point terms added and the lowest of our mechanisms for each, r²SCAN+rVV10 was off by 0.33 eV on average (98% of their mean size), and too low in each. On the same structures the error was 0.26 eV (77%) in HSE06-D3(BJ), 0.21 eV (62%) in rev-vdW-DF2, 0.19 eV (57%) in RPBE. An apparent activation energy of sticking is only a rough measure of the saddle's energy from the gas. RPBE has no dispersion term, so can put a state that dispersion binds, as it does a large adsorbed molecule, far too high. The methods' agreement is therefore also counted without it."], "members": [{"member": "(000-1)-2×2 with metal adatoms, at an adatom and the nearest rest atom (bare In and bare N)", "r²SCAN+rVV10": -3.27, "HSE06-D3(BJ)": -3.63, "rev-vdW-DF2": -2.84, "RPBE": -1.95}, {"member": "(0001)-2×2 with metal adatoms, at an adatom and the nearest rest atom (bare In and bare In)", "note": "Its own record lists a doubt.", "r²SCAN+rVV10": -1.26, "HSE06-D3(BJ)": -1.44, "rev-vdW-DF2": -0.95, "RPBE": 0.01}, {"member": "(10-10), at two bonded surface atoms (bare In and bare N)", "r²SCAN+rVV10": -2.57, "HSE06-D3(BJ)": -2.74, "rev-vdW-DF2": -2.26, "RPBE": -1.3}, {"member": "(11-20), at two bonded surface atoms (bare In and bare N)", "note": "Its own record lists a doubt. In its lowest product a fragment is also bonded to a further atom of the surface, and other members may have missed such a form. Its reaction energy is for the product in which Ga(CH₃)₂ goes to the In atom and CH₃ to the N atom, and its other values are for a path on which Ga(CH₃)₂ goes to the N atom and CH₃ to the In atom.", "r²SCAN+rVV10": -2.49, "HSE06-D3(BJ)": -2.63, "rev-vdW-DF2": -2.23, "RPBE": -0.95}], "agreement": {"margin": 0.03, "all methods but RPBE": {"on_each_member's_sign": {"agree": 4, "disagree": 0}, "on_each_pair's_order": {"agree": 5, "disagree": 0, "too_close_to_tell": 1}}, "all methods": {"on_each_member's_sign": {"agree": 3, "disagree": 0, "too_close_to_tell": 1}, "on_each_pair's_order": {"agree": 5, "disagree": 0, "too_close_to_tell": 1}}, "HSE06-D3(BJ) against r²SCAN+rVV10": {"on_each_member's_sign": {"agree": 4, "disagree": 0}, "on_each_pair's_order": {"agree": 6, "disagree": 0}, "mean_difference": -0.212, "mean_absolute_difference_as_percent_of_the_mean_size": 8.9, "mean_absolute_difference_in_changes_between_members_as_percent_of_their_mean_size": 11.0}, "rev-vdW-DF2 against r²SCAN+rVV10": {"on_each_member's_sign": {"agree": 4, "disagree": 0}, "on_each_pair's_order": {"agree": 5, "disagree": 0, "too_close_to_tell": 1}, "mean_difference": 0.328, "mean_absolute_difference_as_percent_of_the_mean_size": 13.7, "mean_absolute_difference_in_changes_between_members_as_percent_of_their_mean_size": 8.3}, "RPBE against r²SCAN+rVV10": {"on_each_member's_sign": {"agree": 3, "disagree": 0, "too_close_to_tell": 1}, "on_each_pair's_order": {"agree": 6, "disagree": 0}, "mean_difference": 1.35, "mean_absolute_difference_as_percent_of_the_mean_size": 56.3, "mean_absolute_difference_in_changes_between_members_as_percent_of_their_mean_size": 14.1}}}]}